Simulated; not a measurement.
{"formula": "LiCa7Ge3H3", "space_group": "Pnma", "property": "point defect", "of": {"defect": "interstitial Li"}, "method": {"name": "HSE06 supercell at one k-point, with the atoms held where r²SCAN left them after a search in PBEsol, and corrected for its size", "program": "VASP 6.6.1, with our DFT code for the band gap and the permittivities, and pydefect 0.10.1 for the correction"}, "notes": ["Charges from +1 to −1 were calculated, in a supercell of 112 atoms whose images lie 13.1 Å apart. There, at one mean-value k-point, away from Γ, VASP relaxed six defect structures with PBEsol, and then, with r²SCAN, the best at each charge that the defect held. A relaxation stops, often at its first step in the second functional, once it is predicted to gain under 4 meV more in the first or 8 meV in the second, and that gain is counted. One that runs out of steps may have up to 50 meV left. The size correction (after Kumagai and Oba) uses a static permittivity of 21 to 31 by axis.", "Only its likeliest places were calculated, so a lower one may have been missed. Only the nearest neighbours are listed, so longer bonds may be left out.", "A shallow level's depth isn't the hybrid's own, since the model takes its mass and permittivity from the study in r²SCAN."], "caution": "Some of these results are doubtful; see the notes after them.", "values": {"host_band_gap_eV": 1.24, "stable_charges": [1, 0], "transition_levels": [{"charges": "+1/0", "above_valence_band_eV": 1.23, "below_conduction_band_eV": 0.01, "kind": "shallow donor"}]}, "structure": {"cell": {"a": 9.822, "b": 13.714, "c": 8.727}, "sites": [["Li", "4c", 0.135, 0.25, 0.2443], ["Ca", "4c", 0.3838, 0.25, 0.8047], ["Ca", "8d", 0.0892, 0.1101, 0.945], ["Ca", "8d", 0.1135, 0.6105, 0.6698], ["Ca", "8d", 0.1847, 0.119, 0.5457], ["Ge", "4c", 0.3929, 0.25, 0.4235], ["Ge", "8d", 0.1317, 0.5251, 0.2875], ["H", "4c", 0.0234, 0.25, 0.4597], ["H", "4c", 0.1334, 0.25, 0.748], ["H", "4c", 0.2479, 0.25, 0.0408]], "relaxed_in": "r²SCAN", "starting_structure": "a calculated one from the Materials Project"}, "ground_state": {"method": "r²SCAN", "program": "our DFT code", "energy_above_hull_meV_per_atom": 0, "magnetic_order": "none"}, "notes_on_the_results": {"notes": ["VASP then ran HSE06 on two of the defect's structures and on the perfect cell, with the atoms held. Those are the states that were stable in r²SCAN or might become so, and the hybrid hasn't tested any other charge. The valence-band top is the perfect cell's highest level, moved by r²SCAN's step from its k-point to the true top, and the gap of 1.2 eV is HSE06's by our DFT code.", "As the Fermi level rises through the gap, the defect's charge goes from +1 to 0. (+1/0) is shallow: no deeper state of its electron was found, and a hydrogen-like model with a calculated band mass of 0.55 free-electron masses binds it by roughly 0.012 eV. No negative state was found to be stable in the gap.", "Counting from the valence-band top, the study from r²SCAN's energies, in the same gap, has (+1/0) shallow, about 0.012 eV from the conduction-band bottom by a hydrogen-like model.", "At a charge of +1, it has 3 Ge at 2.58 to 2.92 Å and 4 Ca at 2.59 to 2.77 Å.", "In HSE06 some of the charge is in a band at a charge of 0, so that state is left out.", "These further numbers aren't settled. A state at a charge of 0 isn't counted, since some of the charge is in a band. If it is counted, then by HSE06's own states, at +1 and 0, (+1/0) lies 0.02 eV below the conduction-band bottom. The energy of so spread an electron depends on the cell. At its one k-point, the perfect crystal's lowest empty level lies 0.12 eV above the conduction-band bottom, and the electron gains up to 0.06 eV by exchange with itself.", "The remaining notes are on the crystal's structure and ground state.", "At its size, the gap in r²SCAN is typically 20 to 40% too narrow, by our tests, and can be under half the real one."], "on_the_method": {"known_error": "This sort of defect wasn't checked systematically, but donors' levels deeper than 0.1 eV were 0.3 eV from measured ones on average, and anion vacancies' 0.5 eV."}}, "run_times": {"this_property": ["Our DFT code, r²SCAN single point (56 atoms, 8 k-points): 48 s on 4 vCPUs (Intel Xeon).", "Our DFT code, HSE06 single point with band energies (56 atoms, 4 k-points, bands at 1 k-point): 3.8 min on 32 vCPUs (Intel Xeon).", "Our DFT code, r²SCAN single point with band energies (56 atoms, 24 k-points, bands at 4 k-points): 18 s on 16 vCPUs (AMD EPYC).", "Our DFT code, r²SCAN DFPT Γ-point phonons, permittivity and Born charges with their ground state (56 atoms, 24 k-points, further k-points of its own for the field's response): 9.5 min on 16 vCPUs (AMD EPYC).", "pydefect, finite-size charge corrections, 7 runs: 2 s each on 4 vCPUs (AMD EPYC), summing to 14 s.", "Its runs, timed or not, include those on the perfect crystal, and the semilocal search for the defect's structures."]}}